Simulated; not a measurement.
{"formula": "NaSrAuSe2", "space_group": "P2/c", "property": "effective masses", "method": {"name": "r²SCAN+rVV10 without spin–orbit coupling or phonons, as the bare bands' conductivity masses, averaged over each edge's carriers at 300 K", "program": "The DFT code and BoltzTraP2 26.3.1", "known_error": "In our tests against HSE06 with spin–orbit coupling, r²SCAN's mean masses were 8% off for the electrons of 12 semiconductors and 13% off for the holes of nine, which were mostly too light."}, "notes": ["A carrier's mass is the harmonic mean over directions.", "The distance to the next band is the least at one k-point, among the states within 0.1 eV of the edge.", "Spin–orbit coupling on its heavy atoms can change the masses markedly.", "Coordinates of k are in the reciprocal axes of the conventional cell.", "The remaining notes are on the crystal's structure and ground state.", "The gap in r²SCAN+rVV10 is typically 20 to 30% too narrow, by our tests.", "With spin–orbit coupling a gap in r²SCAN+rVV10 is usually too narrow, so it needn't be nearer the real one than the gap without."], "structure": {"cell": {"a": 7.238, "b": 4.809, "c": 7.946, "beta": 103.19}, "sites": [["Na", "2e", 0, 0.4721, 0.25], ["Sr", "2f", 0.5, 0.7992, 0.25], ["Au", "2a", 0, 0, 0], ["Se", "4g", 0.2807, 0.2903, 0.0393]], "relaxed_in": "r²SCAN+rVV10", "starting_structure": "a calculated one from the Alexandria database"}, "values": {"electron_mass_mₑ": 0.56, "electron_masses_by_direction_mₑ": {"along [101]": 0.31, "along b": 0.72, "at 7° from [10−1]": 1.2}, "electron_density_of_states_mass_mₑ": 0.77, "effective_density_of_conduction_states_at_300_K_per_cm3": 1.7e+19, "conduction_bottom_at": "Γ", "distance_to_the_next_conduction_band_eV": 0.03, "hole_mass_mₑ": 0.74, "hole_masses_by_direction_mₑ": {"at 16° from [10−1]": 0.55, "at 20° from the normal to the bc plane": 0.74, "along b": 1.1}, "hole_density_of_states_mass_mₑ": 0.74, "effective_density_of_valence_states_at_300_K_per_cm3": 1.6e+19, "valence_top_at": "zone-boundary point k = (0.5, 0, 0)", "distance_to_the_next_valence_band_eV": 0.2}, "ground_state": {"method": "r²SCAN+rVV10", "program": "dft", "energy_above_hull_meV_per_atom": 30, "magnetic_order": "none"}, "run_times": {"this_property": ["r²SCAN+rVV10 single point with band energies, 5 runs (10 atoms, 36 k-points): from 6 s (bands at 258 k-points) to 20 s (bands at 320 k-points) on 16 vCPUs, summing to 62 s.", "BoltzTraP2, band interpolation and Boltzmann transport (10 atoms, 4 bands, 567 irreducible k-points): 5 s on 4 vCPUs (Intel Xeon).", "Together these used 17 vCPU-minutes."]}}